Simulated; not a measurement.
{"formula": "La3YN4", "space_group": "Pm-3m", "property": "refractive index and optical absorption", "method": {"name": "r²SCAN by independent particles, moved to HSE06's gap, without excitons, local fields, phonons or spin–orbit coupling", "program": "dft"}, "notes": ["Optical spectrum by independent particles, in the DFT code with r²SCAN, without excitons, local fields, phonons or spin–orbit coupling. Every transition is moved up by 0.53 eV, which makes the least direct gap 0.64 eV, as in HSE06. That is also its band gap."], "caution": "Some of these results are doubtful; see the notes after them.", "values": {"refractive_index_at_589_nm": null, "onset_of_direct_absorption_at_1_per_μm_eV": null}, "structure": {"cell": {"a": 5.217}, "sites": [["La", "3c", 0, 0.5, 0.5], ["Y", "1a", 0, 0, 0], ["N", "1b", 0.5, 0.5, 0.5], ["N", "3d", 0.5, 0, 0]], "relaxed_in": "r²SCAN", "starting_structure": "a calculated one from the Alexandria database"}, "ground_state": {"method": "r²SCAN", "program": "dft", "energy_above_hull_meV_per_atom": 74, "magnetic_order": "none"}, "notes_on_the_results": {"notes": ["The unshifted direct gap is under 0.15 eV. The dipoles grow as one over that gap, and a shift doesn't shrink them, so the absorption near the edge can be far too high. So none of the figures in these notes is given as a value.", "The transition across r²SCAN's least direct gap, at Γ, is weak: its Kane energy 2|p|²/m is 0.22 eV, as a mean over polarisations. Both ends of the gap are degenerate there, and the Kane energy is for one state at one end, summed over those at the other. If their numbers differ, that one state is at the end with fewer. The first one at that point whose mean Kane energy is 1 eV or more lies 0.21 eV higher.", "Averaged over polarisations, absorption reaches 1 per μm (10⁴ cm⁻¹) at 0.64 eV, which is at the band gap of 0.64 eV, and 10 per μm at 1.08 eV. At 589 nm (2.10 eV) it is 17 per μm.", "Up to 8 eV, the mean ε₂, smoothed by 0.1 eV, has peaks of 5.8 at 1.0 eV and 8.7 at 6.5 eV.", "With the ions held, the mean permittivity is 10.76 in the static limit, for a long-wave index of 3.28. At 589 nm the refractive index is 2.72. That photon's energy lies above the direct gap, so the index there is the real part of a complex one, and can change fast with the wavelength. The index doesn't rise from 656 nm to 486, where it is 2.80 and 2.61, so it has no Abbe number.", "Sunlight (AM1.5G) offers 61.1 mA/cm² above the band gap of 0.64 eV, of which a film 500 nm thick on a mirror, with no reflection at its front, absorbs 61.0. With only the radiative loss of a perfect absorber with that gap, the film's efficiency would be 20.9%.", "The shift exceeds the gap that it corrects, so the strength of the absorption near the edge is uncertain. r²SCAN misplaces the f levels of La, so the transitions from or to them are unreliable.", "The remaining notes are on the crystal's structure and ground state.", "In r²SCAN, a gap as narrow as this crystal's is often half the real one, or less."], "on_the_method": {"known_error": "Our tests don't cover a spectrum that fails its checks."}}, "run_times": {"this_property": ["HSE06 single point with band energies, 2 runs (8 atoms, 5×5×5 k-mesh): 10 s (bands at 1 k-point) and 11 s (bands at 3 k-points) on 16 vCPUs (AMD EPYC).", "r²SCAN single point with independent-particle optics (8 atoms, 256 k-points, 102 bands, k·p interpolation between the k-points): 21 s on 4 vCPUs (AMD EPYC).", "r²SCAN single point with independent-particle optics (8 atoms, 256 k-points, 1 k-point for the optics, 52 empty bands): 6 s on 4 vCPUs (AMD EPYC).", "Together these used 7.4 vCPU-minutes."]}}